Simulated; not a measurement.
{"formula": "Ti6Pt5Cu", "space_group": "C2/m", "property": "magnetic ground state among collinear orders", "method": {"name": "r²SCAN", "program": "dft", "known_error": "On metals with no moment on V to Ni or in an f shell in our tests, it told rightly whether a magnet has a net moment or is an antiferromagnet in 4 of 7, gave moments to 7 of 18 that have no magnetic order, and made weak magnets' moments several times too large. Its competing phases and elements may have used any of our builds. Put on one zero, their energies agreed within 0.13 meV per atom in nine of ten, but about one magnetic run in fifty ended in another state."}, "notes": ["The moments are spins alone, and a site's is that within a sphere whose radius is about 0.4 of its atom's shortest bond.", "A label such as Ti1 counts that element's sites, in the structure's order.", "The values with spin–orbit coupling rest on a further run, with no atom moved and the spins started along c. All the others leave it out.", "r²SCAN can give a metal moments that are too large, or that the real one lacks, and can choose the wrong order."], "caution": "Some of these results are doubtful; see the notes after them.", "values": {"magnetic_order": "antiferromagnetic", "kind_of_order_is_decided_in_this_method": true, "net_moment_μB_per_formula_unit": 0.0, "site_moments_μB": {"Ti1": [0.55, -0.55], "Ti2": [0.63, -0.63]}, "with_spin_orbit": {"sizes_of_spin_moments_μB": {"Ti": 0.59}}, "without_it_on_the_same_k_points": {"sizes_of_spin_moments_μB": {"Ti": 0.59}}, "list_of_orders": [{"order": "the ground state's order (spins opposed in none of the Ti2–Ti2 pairs at 2.77 Å, none of the Ti1–Ti2 pairs at 2.82 Å and all at 3.85 Å)", "energy_meV_per_magnetic_atom": -8.0}, {"order": "parallel spins", "energy_meV_per_magnetic_atom": 0}, {"order": "spins opposed in all of the Ti2–Ti2 pairs at 2.77 Å, none of the Ti1–Ti2 pairs at 2.82 Å and all at 3.85 Å", "energy_meV_per_magnetic_atom": 3.4}]}, "structure": {"cell": {"a": 13.622, "b": 5.615, "c": 4.771, "beta": 91.41}, "sites": [["Ti", "4g", 0, 0.2508, 0], ["Ti", "8j", 0.1673, 0.2504, 0.6628], ["Pt", "2c", 0, 0, 0.5], ["Pt", "4i", 0.1656, 0, 0.1651], ["Pt", "4i", 0.3371, 0, 0.8358], ["Cu", "2d", 0, 0.5, 0.5]], "relaxed_in": "r²SCAN", "starting_structure": "a calculated one from the Alexandria database"}, "ground_state": {"method": "r²SCAN", "program": "dft", "energy_above_hull_meV_per_atom": 37}, "notes_on_the_results": {"notes": ["By their coarse meshes of k-points, the list's energies can be several meV off.", "Spins are parallel out to 2.82 Å, and opposed in all of the Ti1–Ti2 pairs at 3.85 Å and in all of the Ti2–Ti2 pairs at 3.88 Å.", "This is the lowest state found from 26 collinear starts. The list's distances and energies, per Ti, are from rougher runs with fewer k-points, on the structure relaxed from parallel spins. With the two compared states relaxed and with the full k-points, this state lies 9.4 meV per Ti below parallel spins. The list leaves out further states, from +9.9 up."]}}